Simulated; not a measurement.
{"formula": "Rb2ClF6", "space_group": "I4/mmm", "property": "electric field gradients and quadrupole couplings", "method": {"name": "r²SCAN", "program": "dft", "known_error": "In our tests on 74 crystals, none a known magnet or with a U, 83 quadrupole couplings lay typically 10% from the measured ones, but small ones can be far off, and in four salts with nearly degenerate d orbitals Fe's Mössbauer splittings were mostly 1.6 to 3 times too large."}, "notes": ["The gradients are for atoms at rest. Vzz is the tensor's principal value of largest size. A coupling is the size of eQVzz/h, for the isotope's tabulated quadrupole moment Q (Stone, IAEA, INDC(NDS)-0833, 2021). A site's number counts its element's sites in the structure's order.", "The gradients are those of the magnetic state, whose order, uneven filling of the orbitals or slight distortion can give a site a gradient or an asymmetry that the structure's symmetry forbids. Where it makes a site's atoms differ, the largest is given. An NQR line leaves out the hyperfine field of that order, which would split it.", "The remaining notes are on the crystal's structure and ground state.", "r²SCAN can choose the wrong magnetic order, or give one to a crystal that really has none."], "caution": "The crystal's structure or ground state is in some doubt; see the notes after the results.", "structure": {"cell": {"a": 5.73, "c": 9.629}, "sites": [["Rb", "4d", 0, 0.5, 0.25], ["Cl", "2a", 0, 0, 0], ["F", "4e", 0, 0, 0.242], ["F", "8h", 0.2212, 0.2212, 0]], "relaxed_in": "r²SCAN", "starting_structure": "a calculated one from the Alexandria database"}, "values": {"sites": {"Rb": {"Vzz_1e21_V_per_m2": 3.78, "asymmetry": 0.0, "isotope": "87Rb", "quadrupole_coupling_size_MHz": 12.2, "highest_NQR_line_MHz": 6.1}, "Cl": {"Vzz_1e21_V_per_m2": -52.7, "asymmetry": 0.0, "Vzz_axis": "along c", "isotope": "35Cl", "quadrupole_coupling_size_MHz": 104, "highest_NQR_line_MHz": 52.1}, "F1": {"Vzz_1e21_V_per_m2": 13.3, "asymmetry": 0.0}, "F2": {"Vzz_1e21_V_per_m2": 22.9, "asymmetry": 0.01}}}, "ground_state": {"method": "r²SCAN", "program": "dft", "energy_above_hull_meV_per_atom": 32, "magnetic_order": "antiferromagnetic", "kind_of_order_is_decided_in_this_method": false}, "notes_on_the_results": {"notes": ["By Löwdin's projections, Cl's p orbital along the axis of Vzz holds 1.65 electrons, and the two across it 0.93 each on average. These counts move charge from anions to cations, so they compare only between sites with like neighbours, and to about 0.03 electron. In our tests such counts followed large changes of a gradient, but not always those of about 10%.", "The remaining notes are on the crystal's structure and ground state.", "The magnetic order is undecided, since the lowest states are too close to rank with confidence.", "The gap depends on the order: in r²SCAN and on the same k-points, another state, with a net moment of 1.0 μB per formula unit, has a gap that is 0.19 eV narrower.", "Where a spin is spread over several atoms, as here, the gap in r²SCAN was typically about half of HSE06's in our tests."]}, "run_times": {"this_property": ["r²SCAN single point with electric field gradients (18 atoms, 128 k-points, spin-polarised): 14 s on 16 vCPUs (Intel Xeon).", "r²SCAN single point (18 atoms, 128 k-points, spin-polarised): 30 s on 16 vCPUs (Intel Xeon).", "Together these used 12 vCPU-minutes."]}}